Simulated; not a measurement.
{"formula": "Bi2Mo3O12", "space_group": "P2_1/c", "property": "surface energy and band edges", "of": {"face": "(0 1 0)", "termination": "O, with 5 O at 0.29 Å beneath it as cut"}, "method": {"name": "r²SCAN on a slab, with HSE06 for the band edges that are marked so", "program": "dft", "known_error": "In our tests on ten faces, ionisation energies were on average 0.4 eV off in HSE06 and 0.8 in r²SCAN, and up to 1.1 and 1.7 too low (MgO), and seven faces' affinities 0.3 and 0.4 eV off on average, and up to 0.9 and 1.2; the surface energy is untested."}, "notes": ["The cut breaks 7.2 Bi–O (2.52 to 2.61 Å) and 2.4 Mo–O (2.33 Å) bonds per nm², besides 2.4 Bi–O (2.76 Å) contacts, for the two new faces together.", "The slab is bare and stoichiometric. A learned potential (PET-OMat) chose its cut and starting positions, from which r²SCAN relaxed it, with its middle held. A reconstruction may have been missed.", "The remaining notes are on the crystal's structure and ground state.", "With spin–orbit coupling a gap in r²SCAN is usually too narrow, so it needn't be nearer the real one than the gap without."], "caution": "The crystal's structure or ground state is in some doubt; see the notes after the results.", "structure": {"cell": {"a": 7.709, "b": 11.463, "c": 11.951, "beta": 114.61}, "sites": [["Bi", "4e", 0.09, 0.1294, 0.4181], ["Bi", "4e", 0.2634, 0.6329, 0.7562], ["Mo", "4e", 0.0435, 0.6139, 0.4191], ["Mo", "4e", 0.2601, 0.1321, 0.8006], ["Mo", "4e", 0.4241, 0.6501, 0.1073], ["O", "4e", 0.0444, 0.2087, 0.8007], ["O", "4e", 0.0606, 0.0542, 0.2394], ["O", "4e", 0.1276, 0.2108, 0.0783], ["O", "4e", 0.1345, 0.5493, 0.5777], ["O", "4e", 0.1564, 0.0584, 0.6603], ["O", "4e", 0.2219, 0.6962, 0.1489], ["O", "4e", 0.2319, 0.7043, 0.4328], ["O", "4e", 0.2962, 0.5606, 0.9791], ["O", "4e", 0.3035, 0.0289, 0.9111], ["O", "4e", 0.3754, 0.2069, 0.4284], ["O", "4e", 0.4568, 0.0503, 0.2799], ["O", "4e", 0.4881, 0.185, 0.7973]], "relaxed_in": "r²SCAN", "starting_structure": "a calculated one from the Materials Project", "slab": {"atoms": 136, "thickness_A": 22.9, "surface_cell": {"a": 7.71, "b": 11.2, "gamma": 75.9}}}, "values": {"surface_energy_J_per_m2": 0.28, "ionisation_energy_eV": 7.61, "electron_affinity_eV": 4.7, "ionisation_energy_hse06_eV": 8.12, "electron_affinity_hse06_eV": 4.43, "gap_at_face_eV": 2.9, "tensile_surface_stress_averaged_over_directions_N_per_m": 0.3, "outer_atoms_move_out_from_slab_middle_A": {"O": 0.02}}, "ground_state": {"method": "r²SCAN", "program": "dft", "energy_above_hull_meV_per_atom": 0, "magnetic_order": "none"}, "notes_on_the_results": {"notes": ["The values leave out spin–orbit coupling, which takes the crystal's gap from 2.90 to 2.73 eV, and can move both band edges.", "The remaining notes are on the crystal's structure and ground state.", "The ground state's band edges weren't searched for again with spin–orbit coupling, so its gap with that may be too wide.", "Without spin–orbit coupling, a wide gap in r²SCAN of an oxide of Bi is typically within about 10% of the measured edge of absorption."]}, "run_times": {"this_property": ["The learned potential PET-OMat, first guess at the structure, which DFT may not use (68 atoms): 25 s on 4 vCPUs (AMD EPYC).", "The learned potential PET-OMat, screening and relaxations of candidate slabs, 5 runs: from 8 s (at most 128 atoms) to 14 min (at most 200 atoms, 6 faces) on 16 vCPUs, summing to 31 min.", "r²SCAN relaxation in a fixed cell, 6 runs (cell with vacuum): from 37 s (68 atoms, 6 k-points, 8 steps) to 3.2 min (204 atoms, 3 k-points, 9 steps) on 16 vCPUs (AMD EPYC), summing to 13 min.", "r²SCAN single point, 11 runs: from 17 s (68 atoms, 18 k-points) to 2.1 min (204 atoms, 6 k-points, cell with vacuum) on 16 vCPUs (AMD EPYC), summing to 8.3 min.", "r²SCAN single point with band energies, 4 runs: from 15 s (68 atoms, 12 k-points, bands at 1 k-point) to 5.2 min (204 atoms, 6 k-points, bands at 17 k-points, cell with vacuum) on 16 vCPUs (AMD EPYC), summing to 10 min.", "HSE06 single point with band energies (68 atoms, 6 k-points, bands at 3 k-points): 70 s on 32 vCPUs (AMD EPYC).", "HSE06 single point, 2 runs (68 atoms, 4 k-points, cell with vacuum): 1.9 to 2.2 min each on 16 vCPUs (AMD EPYC).", "Together these used 18 vCPU-hours.", "These runs were for 3 cuts of its faces together."]}}